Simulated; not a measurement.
{"series": "decomposition of an adsorbed fragment, as the face changes (reaction: SiH₂Cl* → SiHCl* + H*; crystal: Si; cover of the other sites: none; other atom's group: Cl)", "what_changes": "the face", "about": "These values are gathered from the members' own records, and the series may have further members that aren't given here. A pair of members is compared in the methods that have both. The methods disagree on it if two put it in opposite orders, each by more than any stated margin, and it's otherwise too close to tell if one is within that margin. Signs are counted likewise. A percentage is null where the mean size is within the margin. Agreement between methods doesn't show that they're right.", "quantities": [{"quantity": "the barrier from the lowest earlier minimum on the surface to the saddle, in eV", "methods_and_checks": ["Plane-wave PAW DFT on slabs in the DFT code, with no zero-point terms. A learned potential proposed the structures, r²SCAN+rVV10 converged them, and any other method is a single point on those. This sort of step missed our check against measurements. Against a barrier that we estimated from the measured lifetime of SiH₃ on Si(001) and an assumed prefactor, with zero-point terms added and the lowest of our mechanisms, r²SCAN+rVV10 was 0.34 eV too low (36% of its size). On the same structures the error was 0.34 eV (37%) in HSE06-D3(BJ), 0.53 eV (56%) in rev-vdW-DF2, 0.40 eV (43%) in RPBE. RPBE has no dispersion term, so can put a state that dispersion binds, as it does a large adsorbed molecule, far too high. The methods' agreement is therefore also counted without it."], "members": [{"member": "(001)-2×1 with rebonded SB steps, at two neighbouring rebonded atoms at a step's foot (Si–SiH₂Cl and Si–Cl)", "note": "Its own record lists a doubt. In one of its states a bare dimer is flat, and the methods disagree on what that costs. The program warned of one of its states in rev-vdW-DF2 and RPBE.", "r²SCAN+rVV10": 0.72, "HSE06-D3(BJ)": 0.79, "rev-vdW-DF2": 0.66, "RPBE": 0.67}, {"member": "(001)-2×1, at the two atoms of one dimer (Si–SiH₂Cl and Si–Cl)", "note": "Its own record lists a doubt. In one of its states a bare dimer is flat, and the methods disagree on what that costs.", "r²SCAN+rVV10": 0.96, "HSE06-D3(BJ)": 1.09, "rev-vdW-DF2": 1.08, "RPBE": 1.16}], "agreement": {"margin": 0.03, "all methods but RPBE": {"on_each_member's_sign": {"agree": 2, "disagree": 0}, "on_each_pair's_order": {"agree": 1, "disagree": 0}}, "all methods": {"on_each_member's_sign": {"agree": 2, "disagree": 0}, "on_each_pair's_order": {"agree": 1, "disagree": 0}}, "HSE06-D3(BJ) against r²SCAN+rVV10": {"on_each_member's_sign": {"agree": 2, "disagree": 0}, "on_each_pair's_order": {"agree": 1, "disagree": 0}, "mean_difference": 0.1, "mean_absolute_difference_as_percent_of_the_mean_size": 11.9, "mean_absolute_difference_in_changes_between_members_as_percent_of_their_mean_size": 25.0}, "rev-vdW-DF2 against r²SCAN+rVV10": {"on_each_member's_sign": {"agree": 2, "disagree": 0}, "on_each_pair's_order": {"agree": 1, "disagree": 0}, "mean_difference": 0.03, "mean_absolute_difference_as_percent_of_the_mean_size": 10.7, "mean_absolute_difference_in_changes_between_members_as_percent_of_their_mean_size": 75.0}, "RPBE against r²SCAN+rVV10": {"on_each_member's_sign": {"agree": 2, "disagree": 0}, "on_each_pair's_order": {"agree": 1, "disagree": 0}, "mean_difference": 0.075, "mean_absolute_difference_as_percent_of_the_mean_size": 14.9, "mean_absolute_difference_in_changes_between_members_as_percent_of_their_mean_size": 104.2}}}, {"quantity": "the largest rise on the whole way from the reactants to the products, any desorption included, in eV", "methods_and_checks": ["Plane-wave PAW DFT on slabs in the DFT code, with no zero-point terms. A learned potential proposed the structures, r²SCAN+rVV10 converged them, and any other method is a single point on those. This sort of step missed our check against measurements. Against a barrier that we estimated from the measured lifetime of SiH₃ on Si(001) and an assumed prefactor, with zero-point terms added and the lowest of our mechanisms, r²SCAN+rVV10 was 0.34 eV too low (36% of its size). On the same structures the error was 0.34 eV (37%) in HSE06-D3(BJ), 0.53 eV (56%) in rev-vdW-DF2, 0.40 eV (43%) in RPBE. RPBE has no dispersion term, so can put a state that dispersion binds, as it does a large adsorbed molecule, far too high. The methods' agreement is therefore also counted without it."], "members": [{"member": "(001)-2×1 with rebonded SB steps, at two neighbouring rebonded atoms at a step's foot (Si–SiH₂Cl and Si–Cl)", "note": "Its own record lists a doubt. In one of its states a bare dimer is flat, and the methods disagree on what that costs. The program warned of one of its states in rev-vdW-DF2 and RPBE.", "r²SCAN+rVV10": 0.72, "HSE06-D3(BJ)": 0.79, "rev-vdW-DF2": 0.66, "RPBE": 0.67}, {"member": "(001)-2×1, at the two atoms of one dimer (Si–SiH₂Cl and Si–Cl)", "note": "Its own record lists a doubt. In one of its states a bare dimer is flat, and the methods disagree on what that costs.", "r²SCAN+rVV10": 0.96, "HSE06-D3(BJ)": 1.09, "rev-vdW-DF2": 1.08, "RPBE": 1.16}], "agreement": {"margin": 0.03, "all methods but RPBE": {"on_each_member's_sign": {"agree": 2, "disagree": 0}, "on_each_pair's_order": {"agree": 1, "disagree": 0}}, "all methods": {"on_each_member's_sign": {"agree": 2, "disagree": 0}, "on_each_pair's_order": {"agree": 1, "disagree": 0}}, "HSE06-D3(BJ) against r²SCAN+rVV10": {"on_each_member's_sign": {"agree": 2, "disagree": 0}, "on_each_pair's_order": {"agree": 1, "disagree": 0}, "mean_difference": 0.1, "mean_absolute_difference_as_percent_of_the_mean_size": 11.9, "mean_absolute_difference_in_changes_between_members_as_percent_of_their_mean_size": 25.0}, "rev-vdW-DF2 against r²SCAN+rVV10": {"on_each_member's_sign": {"agree": 2, "disagree": 0}, "on_each_pair's_order": {"agree": 1, "disagree": 0}, "mean_difference": 0.03, "mean_absolute_difference_as_percent_of_the_mean_size": 10.7, "mean_absolute_difference_in_changes_between_members_as_percent_of_their_mean_size": 75.0}, "RPBE against r²SCAN+rVV10": {"on_each_member's_sign": {"agree": 2, "disagree": 0}, "on_each_pair's_order": {"agree": 1, "disagree": 0}, "mean_difference": 0.075, "mean_absolute_difference_as_percent_of_the_mean_size": 14.9, "mean_absolute_difference_in_changes_between_members_as_percent_of_their_mean_size": 104.2}}}, {"quantity": "the reaction energy, in eV", "methods_and_checks": ["Plane-wave PAW DFT on slabs in the DFT code, with no zero-point terms. A learned potential proposed the structures, r²SCAN+rVV10 converged them, and any other method is a single point on those. This sort of step missed our check against measurements. Against a barrier that we estimated from the measured lifetime of SiH₃ on Si(001) and an assumed prefactor, with zero-point terms added and the lowest of our mechanisms, r²SCAN+rVV10 was 0.34 eV too low (36% of its size). On the same structures the error was 0.34 eV (37%) in HSE06-D3(BJ), 0.53 eV (56%) in rev-vdW-DF2, 0.40 eV (43%) in RPBE. RPBE has no dispersion term, so can put a state that dispersion binds, as it does a large adsorbed molecule, far too high. The methods' agreement is therefore also counted without it."], "members": [{"member": "(001)-2×1 with rebonded SB steps, at two neighbouring rebonded atoms at a step's foot (Si–SiH₂Cl and Si–Cl)", "note": "Its own record lists a doubt. In one of its states a bare dimer is flat, and the methods disagree on what that costs. The program warned of one of its states in rev-vdW-DF2 and RPBE.", "r²SCAN+rVV10": -0.89, "HSE06-D3(BJ)": -0.83, "rev-vdW-DF2": -0.74, "RPBE": -0.85}, {"member": "(001)-2×1, at the two atoms of one dimer (Si–SiH₂Cl and Si–Cl)", "note": "Its own record lists a doubt. In one of its states a bare dimer is flat, and the methods disagree on what that costs.", "r²SCAN+rVV10": -0.91, "HSE06-D3(BJ)": -0.83, "rev-vdW-DF2": -0.76, "RPBE": -0.81}], "agreement": {"margin": 0.03, "all methods but RPBE": {"on_each_member's_sign": {"agree": 2, "disagree": 0}, "on_each_pair's_order": {"agree": 0, "disagree": 0, "too_close_to_tell": 1}}, "all methods": {"on_each_member's_sign": {"agree": 2, "disagree": 0}, "on_each_pair's_order": {"agree": 0, "disagree": 0, "too_close_to_tell": 1}}, "HSE06-D3(BJ) against r²SCAN+rVV10": {"on_each_member's_sign": {"agree": 2, "disagree": 0}, "on_each_pair's_order": {"agree": 0, "disagree": 0, "too_close_to_tell": 1}, "mean_difference": 0.07, "mean_absolute_difference_as_percent_of_the_mean_size": 7.8, "mean_absolute_difference_in_changes_between_members_as_percent_of_their_mean_size": null}, "rev-vdW-DF2 against r²SCAN+rVV10": {"on_each_member's_sign": {"agree": 2, "disagree": 0}, "on_each_pair's_order": {"agree": 0, "disagree": 0, "too_close_to_tell": 1}, "mean_difference": 0.15, "mean_absolute_difference_as_percent_of_the_mean_size": 16.7, "mean_absolute_difference_in_changes_between_members_as_percent_of_their_mean_size": null}, "RPBE against r²SCAN+rVV10": {"on_each_member's_sign": {"agree": 2, "disagree": 0}, "on_each_pair's_order": {"agree": 0, "disagree": 0, "too_close_to_tell": 1}, "mean_difference": 0.07, "mean_absolute_difference_as_percent_of_the_mean_size": 7.8, "mean_absolute_difference_in_changes_between_members_as_percent_of_their_mean_size": null}}}]}